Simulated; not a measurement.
{"formula": "Co3RuS8", "space_group": "R-3", "property": "magnetic moments under pressure", "method": {"name": "r²SCAN, from cells of slightly less and more volume with the shape and atoms relaxed, at 0 K", "program": "dft", "known_error": "In our tests of r²SCAN on three strongly magnetic metals, the net moment's fall with pressure was within 12% of the measured one in two of them, but three times too small in YFe₂, and in 29 crystals whose d ln m/d ln V was 1 or more, another meta-GGA found no magnetic order in half, and typically differed by a factor of two in the rest."}, "notes": ["The remaining notes are on the crystal's structure and ground state.", "Without a U, r²SCAN can turn an insulating sulfide or selenide with moments into a metal, as r²SCAN did GaV₄S₈ in our tests, though most such metals had no gap in HSE06 either.", "r²SCAN can give a metal moments that are too large, or that the real one lacks, and can choose the wrong order."], "values": {"log_moment_slope_with_log_volume": 1.14, "hydrostatic_bulk_modulus_GPa": 127}, "structure": {"cell": {"a": 7.882, "c": 9.598}, "sites": [["Co", "9d", 0.5, 0, 0.5], ["Ru", "3b", 0, 0, 0.5], ["S", "6c", 0, 0, 0.1088], ["S", "18f", 0.0188, 0.2606, 0.3687]], "relaxed_in": "r²SCAN", "starting_structure": "a calculated one, made by putting other elements into a structure from the Materials Project or the Crystallography Open Database and relaxing it with the learned potential PET-OMat"}, "ground_state": {"method": "r²SCAN", "program": "dft", "energy_above_hull_meV_per_atom": 12, "magnetic_order": "ferromagnetic"}, "notes_on_the_results": {"notes": ["With 2% less and more volume (steps of 0.02 in ln V), and the shape and atoms relaxed, in the same magnetic order, the pressure changes by +2.68 and −2.42 GPa, which is a bulk modulus of 127 GPa. Each 1% of volume changes a by 0.33% and c by 0.35%.", "The integral of the spin density's size, which is 0.34 μB per atom, changes by −2.18% when squeezed and by +2.36% when stretched, so d ln m/d ln V is 1.14. The net moment doesn't change."]}, "run_times": {"this_property": ["r²SCAN relaxation in a fixed cell, 5 runs (12 atoms, 648 k-points, spin-polarised): from 21 s (2 steps) to 38 s (4 steps) on 16 vCPUs (AMD EPYC), summing to 2.3 min."]}}